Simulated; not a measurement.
{"formula": "CuCo4FeSe8", "space_group": "F-43m", "property": "effective masses", "method": {"name": "r²SCAN without spin–orbit coupling or phonons, as the bare bands' conductivity masses, averaged over each edge's carriers at 300 K", "program": "The DFT code and BoltzTraP2 26.3.1"}, "notes": ["The distance to the next band is the least at one k-point, among the states within 0.1 eV of the edge.", "The masses are averaged over magnetic domains.", "Spin–orbit coupling splits a degenerate valence top, and in our tests on nine cubic crystals made the holes' density-of-states mass 1.8 times lighter.", "The moments are held in their order, which a real crystal may have lost at 300 K. Another order, even of nearly the same energy, can halve or double a heavy mass.", "The remaining notes are on the crystal's structure and ground state.", "r²SCAN's large moments can open a gap in a chalcogenide or pnictide of Fe, Co or Ni that is really a metal, as FeSe is, though a real gap may also be over twice as wide.", "r²SCAN can choose the wrong magnetic order, or give one to a crystal that really has none."], "caution": "Some of these results are doubtful; see the notes after them.", "values": {"electron_mass_mₑ": 5.6, "electron_density_of_states_mass_mₑ": 13, "effective_density_of_conduction_states_at_300_K_per_cm3": 1.2e+21, "distance_to_the_next_conduction_band_of_its_spin_eV": 0.0, "hole_mass_mₑ": 4.2, "hole_density_of_states_mass_mₑ": 6.5, "effective_density_of_valence_states_at_300_K_per_cm3": 4.2e+20, "distance_to_the_next_valence_band_of_its_spin_eV": 0.0}, "structure": {"cell": {"a": 10.016}, "sites": [["Cu", "4a", 0, 0, 0], ["Co", "16e", 0.6268, 0.6268, 0.6268], ["Fe", "4c", 0.25, 0.25, 0.25], ["Se", "16e", 0.3865, 0.3865, 0.3865], ["Se", "16e", 0.862, 0.862, 0.862]], "relaxed_in": "r²SCAN", "starting_structure": "a calculated one, made by putting other elements into a structure from the Materials Project or the Crystallography Open Database and relaxing it with the learned potential PET-OMat"}, "ground_state": {"method": "r²SCAN", "program": "dft", "energy_above_hull_meV_per_atom": 10, "magnetic_order": "antiferromagnetic", "kind_of_order_is_decided_in_this_method": false}, "notes_on_the_results": {"notes": ["Two bands of one spin meet at the valence top, to within 5 meV.", "The gap of these bands, 0.41 eV, is well under HSE06's, 0.75, but HSE06 can overstate the gaps of such compounds, so either may be the nearer.", "The real crystal may be a metal, without these band edges.", "The magnetic cell is twice as large as the crystal's primitive cell. That folds the bands, so the next band can be the same one, brought from another wavevector.", "The remaining notes are on the crystal's structure and ground state.", "The magnetic order is undecided, since the states that were compared may fill their orbitals differently."], "on_the_method": {"known_error": "We have no test on magnets or on bands as narrow as its electrons' and holes', whose masses depend strongly on the functional, and whose real carriers often hop as small polarons."}}, "run_times": {"this_property": ["r²SCAN single point with band energies, 8 runs (28 atoms, 108 k-points, spin-polarised): from 34 s (bands at 1 k-point) to 5.6 min (bands at 160 k-points) on 16 vCPUs, summing to 26 min.", "BoltzTraP2, band interpolation and Boltzmann transport (28 atoms, 24 bands, 353 irreducible k-points): 6 s on 4 vCPUs (AMD EPYC).", "Together these used 6.8 vCPU-hours."]}}